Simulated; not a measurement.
{"formula": "Ta4C2N", "space_group": "R-3m", "property": "optical response and colour of a metal", "method": {"name": "r²SCAN", "program": "dft", "known_error": "In our tests on 21 metals, its reflectance near 633 nm missed the measured one by 4 percentage points in the median, but by 19 to 28 in copper, TiN and AuAl₂, and in an earlier test by 38 in VN."}, "notes": ["The spectrum is that of independent particles, without local fields or spin–orbit coupling. The free electrons' damping isn't calculated, but taken as 0.1 eV. The transitions between bands are smeared by 0.1 eV, and their lifetimes, which would smooth peaks and dips, are left out.", "A reflectance is a flat surface's at normal incidence, and the colour is that of its mirror reflection in daylight. They and ε are means over polarisations. The film is free-standing and has that mean ε, and the sunlight is AM1.5G. The sphere is far smaller than the wavelength, and a value for a range is a mean over photon energy.", "The lowest plasmon is taken as the first energy at which ε₁ rises through zero with an ε₂ under 2, or under 5 if that zero is sharp. The strongest peak of energy loss can lie far higher. Over 8 eV ε₁ often grazes zero, so the plasmon can be many eV wide, and another zero could have counted. Its energy hasn't been tested against measurement."], "values": {"unscreened_plasma_energy_of_free_electrons_eV": 4.95, "least_unscreened_plasma_energy_over_polarisations_eV": 3.3, "polarisation_of_plasmon_and_onset": "across c", "lowest_plasmon_eV": 19.39, "interband_onset_eV": null, "reflectance_percent": {"450 nm": 50, "550 nm": 54, "633 nm": 52, "650 nm": 52}, "permittivity_at_633_nm": {"ε1": 5.1, "ε2": 22}, "interband_ε2": {"0.5 eV": 54, "0.75 eV": 33, "1 eV": 30, "1.25 eV": 25, "1.5 eV": 20, "2 eV": 22, "3 eV": 16, "5 eV": 9.0}, "colour_CIELAB": {"L*": 78, "a*": -1, "b*": 3, "C*": 3}, "sunlight_absorbed_by_an_opaque_piece_percent": 42, "daylight_through_a_10_nm_film_percent": 21, "width_of_hyperbolic_range_eV": 0.0, "absorption_of_a_small_sphere_in_water_um2_per_um3": {"400 to 700 nm": 14, "700 to 1350 nm": 5.8}, "mean_interband_ε2_from_800_to_2500_nm": 30}, "structure": {"cell": {"a": 3.136, "c": 30.107}, "sites": [["Ta", "6c", 0, 0, 0.125], ["Ta", "6c", 0, 0, 0.2878], ["C", "6c", 0, 0, 0.4193], ["N", "3a", 0, 0, 0]], "relaxed_in": "r²SCAN", "starting_structure": "a calculated one from the Alexandria database"}, "ground_state": {"method": "r²SCAN", "program": "dft", "energy_above_hull_meV_per_atom": 79, "magnetic_order": "none"}, "notes_on_the_results": {"notes": ["The DFT code found the electrons' ground state again for the spectrum, with its own PAW datasets, at the structure that an earlier build had relaxed. The spectrum's ε₁ includes, at each photon energy, the part from the empty bands above those that are summed, and from the atoms' cores where their datasets allow that.", "The free electrons' plasma energy is 4.95 eV (5.6 across c and 3.3 along c). The plasmon is given for light polarised across c, where the crystal conducts best. That polarisation's ε₁ first rises through zero at 1.68 eV, but with an ε₂ of 18 that is too damped to count as a plasmon. The lowest zero that is sharp, or has little loss, is the plasmon at 19.39 eV.", "For light polarised across c, the ε₂ of the transitions between bands is already over 1 at 0.3 eV, the lowest energy that is looked at, so no onset is given. A clear window, in which it stays under 1 just above the plasmon, is looked for only where the plasmon lies under 5 eV.", "The absorption of a small sphere of it in water has no strong, clear peak between 0.5 and 5 eV, but rises to 41 μm² per μm³ by 5 eV. The sphere's plasmon needs ε₁ near −3.5 and a small ε₂.", "From 0.73 eV to 1.67 eV, ε₁ is negative for one polarisation and positive for another, and that is the widest of several such stretches. But to count as hyperbolic it has to be larger in size than ε₂ in both, and no such range is 0.05 eV wide. Within that stretch it comes nearest at 1.52 eV, where ε is −4.4 + 18i across c and 5.3 + 23i along c."]}, "run_times": {"this_property": ["r²SCAN single point with independent-particle optics (7 atoms, 784 k-points, 50 empty bands, k·p interpolation between the k-points): 42 s on 16 vCPUs (Intel Xeon)."]}}